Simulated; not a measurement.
{"formula": "MgGaF6", "space_group": "Fm-3m", "property": "magnetocrystalline anisotropy and orbital moments", "method": {"name": "r²SCAN with spin–orbit coupling, by second variation with a local stand-in for r²SCAN's exchange–correlation kernel in the spins' response", "program": "dft", "known_error": "On 20 ferromagnetic metals in our tests, given their measured structures and orders, it had the measured easy direction for 15 and the anisotropy constant within a factor of two for 10, but another order can reverse its sign."}, "notes": ["These values belong to the calculated collinear order, which may well not be the real one, and another order would have others.", "The finest k-mesh has 343 points, with 73 empty bands and a smearing of 0.1 eV.", "By its cubic symmetry the crystal has no anisotropy of second order.", "The remaining notes are on the crystal's structure and ground state.", "r²SCAN can give a metal moments that are too large, or that the real one lacks, and can choose the wrong order."], "caution": "The crystal's structure or ground state is in some doubt; see the notes after the results.", "values": {"anisotropy_constant_MJ_per_m3": null}, "structure": {"cell": {"a": 7.678}, "sites": [["Mg", "4a", 0, 0, 0], ["Ga", "4b", 0.5, 0.5, 0.5], ["F", "24e", 0.2556, 0, 0]], "relaxed_in": "r²SCAN", "starting_structure": "a calculated one from the Alexandria database"}, "ground_state": {"method": "r²SCAN", "program": "dft", "energy_above_hull_meV_per_atom": 138, "magnetic_order": "ferromagnetic"}, "notes_on_the_results": {"notes": ["None of the figures below is given as a value, since it is an oxide or a halide that comes out as a metal, which is often false and then spoils the anisotropy.", "Spin–orbit coupling is added to the collinear state by second variation. In r²SCAN the spin moments within atomic spheres are F 0.16 μB. The net spin moment gives μ₀M = 0.10 T.", "Orbital moments within atomic spheres, in second variation, with the spins along a, and positive where parallel to the atom's spin: F 0.004 μB.", "The remaining notes are on the crystal's structure and ground state.", "The crystal's carriers and moments are those of holes in its anions' p bands. A functional without exact exchange spreads such holes too far, and so can a hybrid on the same symmetric structure. A real crystal would probably trap them, on single anions or in bonds between two, and not be a magnetic metal."]}, "run_times": {"this_property": ["r²SCAN single point with force-theorem magnetic anisotropy (8 atoms, 7×7×7 k-mesh, spin-polarised): 24 s on 4 vCPUs (AMD EPYC)."]}}